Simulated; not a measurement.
{"formula": "Fe2Rh4Pt3", "space_group": "P-1", "property": "Bader charges", "method": {"name": "r²SCAN, with Bader's analysis of the density", "program": "our DFT code", "known_error": "In our tests on over 100 crystals, our DFT code's and VASP's mean charges of an element differed by 0.01 e in the median, and by about 0.3 e at most, in perchlorates, where our DFT code's match a calculation with all the electrons."}, "notes": ["Sites are numbered by element in the order of the structure's list, and are given only where an element's atoms differ by 0.05 e or more.", "A Bader charge is not an oxidation state: in a salt it's usually smaller, and in an alloy it also counts how the atoms share the space.", "Our own script averages the atoms' charges, and gives any maximum of the density on a bond between two like atoms of a non-metal or metalloid to those atoms.", "Electrons between the atoms, as in an electride, count as an atom's unless the density has a maximum there.", "The values leave out spin–orbit coupling.", "The remaining notes are on the crystal's structure and ground state.", "r²SCAN puts the magnetic metals Cr, Fe and Co too low in energy beside many of their compounds, so one that has been made can seem unstable, most of all where that element is among its competing phases.", "r²SCAN can give a metal moments that are too large, or that the real one lacks, and can choose the wrong order."], "structure": {"cell": {"a": 4.67, "b": 4.708, "c": 6.606, "alpha": 89.48, "beta": 89.15, "gamma": 60.57}, "sites": [["Fe", "2i", 0.3263, 1.0004, 0.3301], ["Rh", "2i", 0.3378, 0.3313, 1.0002], ["Rh", "2i", 0.3461, 0.6703, 0.6621], ["Pt", "1a", 0, 0, 0], ["Pt", "2i", 0.012, 0.3255, 0.6616]], "relaxed_in": "r²SCAN", "starting_structure": "a calculated one from the Alexandria database"}, "values": {"mean_charges_e": {"Fe": 0.84, "Rh": -0.07, "Pt": -0.47}, "charges_of_unlike_sites_e": {"Rh1": -0.02, "Rh2": -0.11, "Pt1": -0.41, "Pt2": -0.5}, "mean_basin_volumes_Å3": {"Fe": 9.9, "Rh": 14.3, "Pt": 16.5}}, "ground_state": {"method": "r²SCAN", "program": "our DFT code", "energy_above_hull_meV_per_atom": 77, "magnetic_order": "antiferromagnetic"}, "run_times": {"this_property": ["Our DFT code, r²SCAN single point with Bader charges (18 atoms, 396 k-points, spin-polarised): 2.6 min on 16 vCPUs (AMD EPYC)."]}}